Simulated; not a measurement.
{"formula": "CsAgTiCl6", "space_group": "P312", "property": "effective masses", "method": {"name": "r²SCAN+rVV10 without spin–orbit coupling or phonons, as the bare bands' conductivity masses, averaged over each edge's carriers at 300 K", "program": "The DFT code and BoltzTraP2 26.3.1"}, "notes": ["A carrier's mass is the harmonic mean over directions.", "The distance to the next band is the least at one k-point, among the states within 0.1 eV of the edge.", "A density-of-states mass gives the effective density of states at 300 K, and can lie under the conductivity mass where a band isn't parabolic.", "Values are capped at 50 mₑ. A heavier mass is only rough, and the interpolation's noise can make it far too light.", "Coordinates of k are in the reciprocal axes of the conventional cell.", "The remaining notes are on the crystal's structure and ground state.", "r²SCAN+rVV10 puts Cu's and Ag's filled d levels too high, so such a compound's gap is typically 1 to 2 eV too narrow, and can close."], "caution": "Some of these results are doubtful; see the notes after them.", "structure": {"cell": {"a": 6.726, "c": 7.382}, "sites": [["Cs", "1a", 0, 0, 0], ["Ag", "1d", "1/3", "2/3", 0.5], ["Ti", "1f", "2/3", "1/3", 0.5], ["Cl", "6l", 0.3919, 0.0405, 0.686]], "relaxed_in": "r²SCAN+rVV10", "starting_structure": "a calculated one from the Alexandria database"}, "values": {"electron_mass_mₑ": 8.7, "electron_masses_by_direction_mₑ": {"in the ab plane": 6.4, "along c": 32}, "electron_density_of_states_mass_mₑ": 6.9, "effective_density_of_conduction_states_at_300_K_per_cm3": 4.6e+20, "conduction_bottom_at": "Γ", "distance_to_the_next_conduction_band_eV": 0.08, "hole_mass_mₑ": 13, "hole_masses_by_direction_mₑ": {"in the ab plane": 9.2, "along c": "over 50"}, "hole_density_of_states_mass_mₑ": 17, "effective_density_of_valence_states_at_300_K_per_cm3": 1.7e+21, "valence_top_at": "Γ", "distance_to_the_next_valence_band_eV": 0.0}, "ground_state": {"method": "r²SCAN+rVV10", "program": "dft", "energy_above_hull_meV_per_atom": 78, "magnetic_order": "none"}, "notes_on_the_results": {"notes": ["Holes, whose edge lies at Γ: 9.17 mₑ in the ab plane and 82 along c, with a harmonic mean of 13.0. Their density-of-states mass, with all bands and valleys, is 16.8 mₑ. Two bands meet at the edge, to within 5 meV.", "With spin–orbit coupling the valence top is at a point near k = (0, 0, 0.17), so the holes' masses may differ from these.", "The gap of these bands, 1.38 eV, is well under HSE06's with spin–orbit coupling, 2.48, so their edges may be other states than the real ones, or have other shapes.", "The remaining notes are on the crystal's structure and ground state.", "The crystal's relaxation began in space group C2 with 9 atoms in the primitive cell, and ended within 0.03 Å of the higher symmetry of space group P312."], "on_the_method": {"known_error": "We have no test on bands as narrow as its electrons' and holes', whose masses depend strongly on the functional, and whose real carriers often hop as small polarons."}}, "run_times": {"this_property": ["r²SCAN+rVV10 single point with band energies, 4 runs (9 atoms, 32 k-points): from 13 s (bands at 55 k-points) to 53 s (bands at 320 k-points) on 16 vCPUs (Intel Xeon), summing to 2.4 min.", "r²SCAN+rVV10 single point with band energies (9 atoms, 32 k-points, bands at 1 k-point): 13 s on 4 vCPUs (Intel Xeon).", "BoltzTraP2, band interpolation and Boltzmann transport (9 atoms, 5 bands, 311 irreducible k-points): 5 s on 4 vCPUs (AMD EPYC).", "Together these used 40 vCPU-minutes."]}}